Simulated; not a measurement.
{"formula": "MgCr2Te4", "space_group": "Fd-3m", "property": "band gap", "method": {"name": "HSE06, without phonons or spin–orbit coupling, but for the values that name the coupling", "program": "dft", "known_error": "In our tests on 44 magnetic insulators of 3d metals, HSE06 missed the measured gap, mostly an edge of absorption, by 0.7 eV on average, and was usually too wide."}, "notes": ["The least direct gap is taken within one spin.", "HSE06's band edges were sought on its k-mesh, at points where the ground state's bands lie at or near their edges, and where its own levels pointed to a narrower gap. So a place that symmetry doesn't fix is usually taken from those bands, and is only rough.", "HSE06 can open a false gap in a magnetic chalcogenide, pnictide or intermetallic compound of V, Cr, Fe, Co or Ni that is really a metal, or make a real gap far too wide: in one of our tests three times the measured one.", "That is with the moments along c, and is only an estimate, since a magnet's band edges may be other states in the two methods.", "Coordinates of k are in the reciprocal axes of the conventional cell.", "The remaining notes are on the crystal's structure and ground state.", "r²SCAN+rVV10 can choose the wrong magnetic order, or give one to a crystal that really has none."], "values": {"band_gap_eV": 0.62, "gap_type": "indirect", "valence_top_at": "Γ", "conduction_bottom_at": "near k = (1, 0.09, 0.09)", "least_direct_gap_eV": 1.32, "least_direct_gap_at": "near k = (0.67, 0, 0)", "band_gap_with_spin_orbit_eV": 0.32}, "structure": {"origin_choice": 2, "cell": {"a": 11.572}, "sites": [["Mg", "8a", 0.125, 0.125, 0.125], ["Cr", "16d", 0.5, 0.5, 0.5], ["Te", "32e", 0.2626, 0.2626, 0.2626]], "relaxed_in": "r²SCAN+rVV10", "starting_structure": "a calculated one, made by putting other elements into a structure from the Materials Project or the Crystallography Open Database and relaxing it with the learned potential PET-OMat"}, "ground_state": {"method": "r²SCAN+rVV10", "program": "dft", "energy_above_hull_meV_per_atom": 16, "band_gap_eV": 0.37, "band_gap_with_spin_orbit_eV": 0.07, "magnetic_order": "ferromagnetic"}, "notes_on_the_results": {"notes": ["Both edges belong to the majority spin.", "The gap with spin–orbit coupling is HSE06's, less the 0.30 eV that the coupling takes from the gap in r²SCAN+rVV10 on this structure."]}, "run_times": {"this_property": ["HSE06 single point with band energies (14 atoms, 16 k-points, bands at 4 k-points, spin-polarised): 63 s on 16 vCPUs (AMD EPYC).", "PBEsol+U single point, 6 runs (14 atoms, 2×2×2 k-mesh, spin-polarised): 9 to 12 s each on 4 vCPUs (AMD EPYC), summing to 66 s.", "PBEsol+U search for the lowest filling of the orbitals (14 atoms, 2×2×2 k-mesh, spin-polarised, light settings): 2.0 min on 4 vCPUs (AMD EPYC).", "HSE06 single point with band energies (14 atoms, 16 k-points, bands at 4 k-points, spin-polarised): 2.8 min on 16 vCPUs (AMD EPYC).", "Together these used 75 vCPU-minutes."]}}